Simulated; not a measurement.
{"formula": "LaAsO3", "space_group": "R3m", "property": "band gap under pressure", "method": {"name": "r²SCAN, from cells of slightly less and more volume with the shape and atoms relaxed, at 0 K", "program": "dft", "known_error": "In our tests of r²SCAN on nine mostly stiff crystals without moments, the gap's dE/d ln V was on average 1.0 eV from the measured one and its dE/dP 7 meV per GPa, though a soft crystal's error per GPa can be many times that."}, "notes": ["The remaining notes are on the crystal's structure and ground state.", "The gap in r²SCAN is typically 20 to 30% too narrow, by our tests."], "caution": "Some of these results are doubtful; see the notes after them.", "values": {"gap_slope_with_pressure_meV_per_GPa": null, "gap_slope_with_log_volume_eV": null, "least_direct_gap_slope_with_log_volume_eV": -1.04, "hydrostatic_bulk_modulus_GPa": 27.0}, "structure": {"cell": {"a": 6.46, "c": 8.37}, "sites": [["La", "3a", 0, 0, 0], ["As", "3a", 0, 0, 0.3627], ["O", "9b", 0.1987, 0.8013, 0.9142]], "relaxed_in": "r²SCAN", "starting_structure": "a calculated one from the Alexandria database"}, "ground_state": {"method": "r²SCAN", "program": "dft", "energy_above_hull_meV_per_atom": 136, "band_gap_eV": 4.4, "magnetic_order": "none"}, "notes_on_the_results": {"notes": ["With 2% less and more volume (steps of 0.02 in ln V), and the shape and atoms relaxed, the pressure changes by +0.48 and −0.60 GPa, which is a bulk modulus of 27.0 GPa. Each 1% of volume changes a by −0.10% and c by 1.20%.", "The r²SCAN gap changes by +30 meV when squeezed and by −41 meV when stretched. Those make no single slope, as the top of the valence bands moves to another k-point when squeezed. The squeezed side alone gives a dE/d ln V of −1.52 eV and the stretched side −2.07, and neither counts as a result.", "The least direct gap changes by +20 meV when squeezed and by −22 meV when stretched, so its dE/d ln V is −1.04 eV and its dE/dP is 38.5 meV per GPa.", "The remaining notes are on the crystal's structure and ground state.", "The crystal lies 136 meV per atom above another structure of this formula, one from Alexandria in space group P2_1/c.", "Another structure of this formula, one from the Materials Project in space group P2_1/m, lies 132 meV per atom below the crystal."]}, "run_times": {"this_property": ["r²SCAN relaxation in a fixed cell, 5 runs (5 atoms, 500 k-points): from 27 s (3 steps) to 41 s (5 steps) on 4 vCPUs (Intel Xeon), summing to 2.9 min.", "r²SCAN single point with band energies, 3 runs (5 atoms, 108 k-points, bands at 45 k-points): 9 to 10 s each on 4 vCPUs (Intel Xeon), summing to 29 s.", "Together these used 13 vCPU-minutes."]}}